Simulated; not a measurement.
{"material": "amorphous Sb₂₅Ge₁₅Te₃₁Se₂₉", "family": "selector and phase-change alloys", "design": {"base": "Sb", "second": "Te", "second_percent": 31, "third": "Se", "third_percent": 29, "fourth": "Ge", "fourth_percent": 15}, "nominal_atomic_percent": {"Ge": 15.0, "Sb": 25.0, "Se": 29.0, "Te": 31.0}, "method": "One cell of this glass, which learned potentials quenched from the melt and DFT then relaxed. One cell's values scatter about the glass's. The melts were cooled under a load, which was chosen to bring six trial glasses near their measured densities. So fast a quench leaves more disorder than a real glass has, and the composition may really crystallise or unmix. VASP then calculated the cells in r²SCAN+rVV10 at one k-point, without spin. A cell counts as relaxed if no force is over 0.15 eV/Å. A learned potential proposes how the ions follow a strain or a field, and directions in which it slides are pinned. That can leave one cell's modulus a fifth too high. The moduli are Voigt's averages, an upper bound. Neighbours are counted within 0.4 Å of the sum of their covalent radii but not across four-membered rings, and their means are over the atoms. The mean bond length averages each kind of bond's median. The formation energy is from the elements' crystals and molecules, whose runs had their own cutoff and k-meshes, with no correction. The electrons' responses are plain r²SCAN's. The spectrum is of independent electrons on a finer mesh, with the empty bands raised by HSE06's shift. Tauc's line is fitted where α is 100,000 to 400,000 per cm. The index is at 1550 nm, from that spectrum alone. The index leaves out the defects' absorption, below the Tauc gap or under 0.25 eV in r²SCAN. A nearly gapless cell's index can be a fifth from the others'.", "check_against_measurements": {"summary": "Against measurements on chalcogenide films and glasses, this method's mean error, and its root-mean-square error in a change, were: density 3% low and 4% (32 cases, and 1 with no value); Young's modulus 14% low and 20% (32 cases); index 7% high and 11% (18 cases); dielectric constant κ 4% high and 24% (8 cases, and 2 with no value); Tauc gap 22% low and 29% (27 cases). Over amorphous materials of all sorts, they were 1% high and 2% for 50 bond lengths, and 1% high and 13% for 53 coordination numbers. Between like materials the Tauc gap did no better than predicting no change. There were too few cases to judge dielectric constant κ. No formation energy or thermal conductivity was compared.", "properties": {"density": {"bar": "met", "least_change_taken_as_resolved": "10%"}, "Young's modulus": {"bar": "missed, with an error in a change of 20%, against a bar of 13% and 44% for predicting no change", "least_change_taken_as_resolved": "22%"}, "refractive index": {"bar": "missed, with an error in a change of 11%, against a bar of 3.5% and 22% for predicting no change", "least_change_taken_as_resolved": "13%"}, "mean bond length": {"bar": "missed, with an error in a change of 2.7% among films, against a bar of 2% and 22% for predicting no change", "least_change_taken_as_resolved": "4%"}, "mean coordination number": {"bar": "missed, with an error in a change of 13% (15% among films), against a bar of 10% and 69% for predicting no change", "least_change_taken_as_resolved": "17%"}}, "failed": {"Tauc gap, between like materials": "an error in a change of 29%, against a bar of 9% and 24% for predicting no change"}}, "atoms_in_the_cell": {"Ge": 15, "Sb": 24, "Se": 28, "Te": 30}, "density_g_per_cm3": 5.298, "youngs_modulus_gpa": 16.957, "mean_coordination": 2.701, "mean_bond_length_angstrom": 2.683, "formation_energy_ev_per_atom": -0.081, "bulk_modulus_gpa": 15.591, "shear_modulus_gpa": 6.429, "failures": [], "structure_from_the_learned_potential": {"cubic_cell_side_angstrom": 14.518, "positions_angstrom": {"Ge": [[9.939, 11.129, 14.0], [2.248, 8.338, 14.023], [9.881, 7.005, 3.187], [8.964, 1.753, 12.394], [2.531, 9.398, 8.676], [4.55, 2.339, 6.916], [3.75, 12.07, 11.342], [6.428, 5.395, 8.057], [7.375, 5.032, 12.069], [6.257, 6.476, 0.435], [14.508, 1.482, 2.516], [6.829, 13.602, 9.624], [1.68, 6.358, 6.495], [9.872, 8.593, 11.436], [10.143, 6.87, 14.069]], "Sb": [[11.003, 2.275, 0.983], [3.71, 0.054, 3.351], [8.673, 2.458, 8.423], [10.537, 0.528, 5.421], [2.971, 5.672, 2.613], [6.918, 12.715, 3.466], [3.026, 11.415, 1.042], [5.733, 3.502, 4.813], [11.997, 1.444, 10.181], [3.574, 4.081, 13.455], [0.194, 6.558, 9.92], [1.396, 14.118, 7.295], [11.946, 3.743, 4.55], [6.233, 12.848, 13.926], [10.424, 11.94, 9.904], [13.466, 12.263, 4.687], [9.895, 10.831, 5.492], [0.95, 3.554, 5.511], [13.821, 2.756, 13.443], [0.999, 14.495, 11.394], [0.925, 9.215, 3.514], [13.734, 11.109, 0.081], [6.74, 8.141, 4.254], [7.582, 9.384, 8.572]], "Se": [[2.772, 2.944, 3.784], [0.669, 6.685, 3.96], [8.76, 8.798, 13.882], [13.908, 6.223, 7.518], [8.942, 0.325, 10.457], [5.505, 6.393, 12.479], [0.117, 8.724, 0.935], [11.553, 10.73, 1.321], [11.448, 6.575, 1.469], [5.085, 4.256, 1.082], [11.397, 2.478, 7.824], [10.706, 3.228, 11.876], [8.628, 5.019, 14.141], [7.859, 4.127, 6.361], [7.713, 5.963, 3.129], [7.11, 11.263, 1.328], [6.764, 2.736, 12.375], [9.062, 9.228, 3.117], [1.58, 12.038, 12.253], [2.505, 8.709, 6.411], [9.268, 0.553, 14.41], [3.918, 13.711, 0.314], [13.069, 9.679, 4.497], [4.099, 8.13, 9.922], [13.549, 3.823, 2.486], [0.995, 11.805, 6.179], [12.338, 0.32, 1.967], [11.491, 6.816, 12.173]], "Te": [[11.38, 6.43, 5.196], [7.239, 11.291, 6.513], [4.831, 14.42, 11.343], [9.493, 2.91, 3.308], [6.367, 0.776, 2.517], [8.093, 7.4, 6.623], [4.019, 8.186, 1.597], [11.777, 10.544, 11.962], [4.384, 14.355, 6.14], [8.071, 0.301, 6.696], [2.203, 2.908, 7.945], [14.172, 0.93, 5.412], [1.852, 1.886, 14.329], [11.592, 12.798, 6.905], [8.514, 5.734, 9.853], [5.689, 2.665, 9.188], [14.313, 3.075, 10.666], [0.652, 12.673, 1.988], [13.226, 14.488, 13.024], [5.115, 10.438, 12.823], [13.893, 13.5, 9.305], [2.994, 5.874, 9.319], [10.428, 9.431, 8.462], [0.293, 9.372, 9.929], [9.848, 13.011, 3.465], [4.009, 11.666, 3.702], [7.87, 11.434, 11.039], [1.41, 5.73, 14.162], [4.557, 6.068, 5.092], [3.715, 11.725, 8.744]]}}, "structure_relaxed_by_dft": {"cubic_cell_side_angstrom": 14.659, "positions_angstrom": {"Ge": [[9.923, 11.324, 14.054], [2.3, 8.468, 14.148], [9.951, 7.019, 3.221], [9.089, 1.842, 12.548], [2.603, 9.394, 8.837], [4.551, 2.254, 7.005], [3.799, 12.167, 11.541], [6.467, 5.442, 8.115], [7.431, 5.146, 12.208], [6.266, 6.499, 0.536], [0.062, 1.551, 2.524], [6.821, 13.684, 9.798], [1.625, 6.457, 6.475], [10.071, 8.857, 11.573], [10.249, 7.066, 14.178]], "Sb": [[11.229, 2.476, 1.1], [3.876, 0.011, 3.162], [8.652, 2.42, 8.581], [10.898, 0.476, 5.938], [2.947, 5.732, 2.662], [7.179, 12.952, 3.535], [3.028, 11.531, 0.737], [5.654, 3.469, 4.908], [12.07, 1.263, 10.297], [3.622, 4.182, 13.547], [0.115, 6.597, 9.99], [1.476, 14.144, 7.285], [12.174, 3.812, 4.657], [6.35, 13.312, 14.333], [10.154, 12.062, 9.776], [13.608, 12.437, 4.659], [9.988, 10.883, 5.498], [0.937, 3.616, 5.726], [13.886, 2.784, 13.517], [1.047, 14.622, 11.525], [0.926, 9.429, 3.413], [13.789, 11.085, 0.042], [6.779, 8.174, 4.226], [7.53, 9.357, 8.572]], "Se": [[2.729, 3.086, 3.947], [0.745, 6.873, 4.018], [8.788, 8.933, 13.983], [14.018, 6.423, 7.535], [8.963, 0.262, 10.742], [5.498, 6.423, 12.685], [0.101, 8.726, 0.925], [11.555, 10.769, 1.177], [11.499, 6.645, 1.474], [5.036, 4.294, 1.118], [11.503, 2.398, 7.906], [10.854, 3.217, 11.809], [8.819, 5.133, 14.178], [7.841, 4.022, 6.494], [7.79, 5.946, 3.182], [7.288, 11.501, 1.367], [6.888, 2.822, 12.48], [9.119, 9.252, 3.167], [1.626, 12.128, 12.475], [2.677, 8.729, 6.567], [9.496, 0.726, 14.59], [3.837, 13.946, 0.272], [13.211, 9.839, 4.361], [4.023, 8.081, 10.201], [13.682, 3.904, 2.509], [0.986, 11.855, 6.134], [12.572, 0.43, 1.887], [11.757, 7.164, 12.399]], "Te": [[11.509, 6.49, 5.233], [7.294, 11.256, 6.448], [4.791, 14.554, 11.441], [9.728, 2.907, 3.49], [6.572, 0.713, 2.213], [8.086, 7.378, 6.615], [4.131, 8.271, 1.546], [11.796, 11.11, 11.897], [4.503, 14.449, 6.062], [8.285, 0.199, 6.907], [2.233, 2.82, 8.104], [14.374, 0.913, 5.495], [1.759, 2.017, 14.52], [11.894, 12.646, 7.103], [8.518, 5.884, 9.972], [5.736, 2.573, 9.277], [14.381, 2.943, 10.695], [0.544, 12.614, 1.986], [13.331, 0.003, 13.093], [5.23, 10.737, 13.222], [14.222, 13.473, 9.427], [2.914, 5.867, 9.479], [10.381, 9.463, 8.58], [0.299, 9.424, 10.01], [10.052, 13.13, 3.672], [4.077, 11.872, 3.47], [7.718, 11.426, 11.171], [1.463, 5.879, 14.144], [4.595, 6.107, 5.096], [3.822, 11.71, 8.928]]}}, "run_times": ["melt and quench on a learned NEP in LAMMPS, and an anneal on PET-MAD-S 1.6, 6 runs (97 to 103 atoms): 849 to 1,201 s each on 4 vCPUs (AMD EPYC, Intel Xeon).", "r²SCAN+rVV10 relaxation in VASP, 6 runs (97 to 103 atoms): 478 to 1,505 s each on 16 vCPUs (AMD EPYC, Intel Xeon).", "r²SCAN response to a field in VASP, with no result, 2 runs: 96 to 10,963 s each on 16 vCPUs (AMD EPYC).", "r²SCAN+rVV10 elastic constants in VASP, 6 runs (97 to 103 atoms): 712 to 1,357 s each on 16 vCPUs (AMD EPYC, Intel Xeon).", "HSE06 levels in VASP, 4 runs (97 to 103 atoms): 178 to 321 s each on 16 vCPUs (AMD EPYC, Intel Xeon).", "r²SCAN optical spectrum in VASP, 4 runs (97 to 103 atoms): 450 to 929 s each on 16 vCPUs (AMD EPYC, Intel Xeon).", "r²SCAN response to a field in VASP, 2 runs (103 atoms): 1,842 to 4,218 s each on 16 vCPUs (AMD EPYC, Intel Xeon).", "r²SCAN+rVV10 force constants in VASP, 2 runs (103 atoms): 584 to 951 s each on 16 vCPUs (AMD EPYC, Intel Xeon)."]}